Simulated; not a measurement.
{"formula": "Rb4Ag3F10", "space_group": "I4/mmm", "property": "magnetocrystalline anisotropy and orbital moments", "method": {"name": "r²SCAN with spin–orbit coupling, by second variation with a local stand-in for r²SCAN's exchange–correlation kernel in the spins' response", "program": "dft", "known_error": "On 20 ferromagnetic metals in our tests, given their measured structures and orders, it had the measured easy direction for 15 and the anisotropy constant within a factor of two for 10, but another order can reverse its sign."}, "notes": ["These values belong to the calculated collinear order, which may well not be the real one, and another order would have others.", "The finest k-mesh has 1,152 points, with 164 empty bands and a smearing of 0.1 eV.", "The remaining notes are on the crystal's structure and ground state.", "Without a U, r²SCAN can turn an insulating oxide or halide with moments into a metal.", "r²SCAN can give a metal moments that are too large, or that the real one lacks, and can choose the wrong order."], "caution": "The crystal's structure or ground state is in some doubt; see the notes after the results.", "structure": {"cell": {"a": 4.366, "c": 31.028}, "sites": [["Rb", "4e", 0, 0, 0.2983], ["Rb", "4e", 0, 0, 0.4313], ["Ag", "2a", 0, 0, 0], ["Ag", "4e", 0, 0, 0.1395], ["F", "4c", 0, 0.5, 0], ["F", "4e", 0, 0, 0.0698], ["F", "4e", 0, 0, 0.2099], ["F", "8g", 0, 0.5, 0.138]], "relaxed_in": "r²SCAN", "starting_structure": "a calculated one from the Alexandria database"}, "values": {"anisotropy_constant_MJ_per_m3": null}, "ground_state": {"method": "r²SCAN", "program": "dft", "energy_above_hull_meV_per_atom": 2, "magnetic_order": "ferrimagnetic", "kind_of_order_is_decided_in_this_method": false}, "notes_on_the_results": {"notes": ["None of the figures below is given as a value, since it is an oxide or a halide that comes out as a metal, which is often false and then spoils the anisotropy.", "Spin–orbit coupling is added to the collinear state by second variation. In r²SCAN the spin moments within atomic spheres are Ag1 −0.14, Ag2 0.33, F1 −0.03, F3 0.06, F4 0.07 μB.", "The easy axis comes out as c. Spins at right angles to it, along a, cost 0.049 meV per magnetic atom more, so K = 0.080 MJ/m³, to within about 0.005 from the k-points and their smearing.", "Orbital moments within atomic spheres, in second variation, with the spins along c and then along a, and positive where parallel to the atom's spin: Ag1 0.023 and 0.028; Ag2 0.044 and 0.065; F3 0.000 and −0.003; F4 −0.003 and −0.002 μB.", "In the calculated order, spins are opposed in all of the Ag1–Ag2 pairs at 4.33 Å and in none of the Ag1–Ag1 pairs at 4.37 Å. An element's sites are numbered as they come in the structure. The real crystal's pattern can be another.", "The remaining notes are on the crystal's structure and ground state.", "The magnetic order is undecided, since the lowest states are too close to rank with confidence."]}, "run_times": {"this_property": ["r²SCAN single point with force-theorem magnetic anisotropy, 2 runs (17 atoms, 144 k-points, spin-polarised): 23 s and 73 s (1,152-point k-mesh for the non-self-consistent bands) on 16 vCPUs (AMD EPYC).", "pymatgen, Ewald sums of magnetic dipoles: 1 s on 4 vCPUs (AMD EPYC).", "Together these used 26 vCPU-minutes."]}}